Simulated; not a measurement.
{"formula": "Tl3Ca2SbO6", "space_group": "C2/m", "property": "refractive index and optical absorption", "method": {"name": "r²SCAN by independent particles, moved to HSE06's gap, without excitons, local fields, phonons or spin–orbit coupling", "program": "dft", "known_error": "In our tests on 54 crystals with direct gaps over 1.2 eV, it missed the refractive index measured below the gap by 3% on average, while Abbe numbers were about a quarter too high, and absorption near the edge was often only half the measured."}, "notes": ["If p, d or f levels of Tl and Sb form a band edge, spin–orbit coupling mixes them, which can brighten a weak or forbidden transition, though not one that parity forbids, and can shrink the spread between polarisations.", "The onsets share the error of HSE06's gap. In our tests on 150 semiconductors to which it gave 1 to 4 eV, HSE06 missed the measured gap by 0.3 eV on average, and was up to about 1 eV too narrow in ionic ones.", "Coordinates of k are in the reciprocal axes of the conventional cell.", "The remaining notes are on the crystal's structure and ground state.", "The gap in r²SCAN is typically 20 to 30% too narrow, by our tests.", "With spin–orbit coupling a gap in r²SCAN is usually too narrow, so it needn't be nearer the real one than the gap without."], "caution": "Some of these results are doubtful; see the notes after them.", "structure": {"cell": {"a": 5.921, "b": 10.241, "c": 6.625, "beta": 106.06}, "sites": [["Tl", "2a", 0, 0, 0], ["Tl", "4g", 0, 0.3327, 0], ["Ca", "4h", 0, 0.1674, 0.5], ["Sb", "2d", 0, 0.5, 0.5], ["O", "4i", 0.2743, 0, 0.6873], ["O", "8j", 0.2001, 0.3577, 0.6666]], "relaxed_in": "r²SCAN", "starting_structure": "a calculated one from the Alexandria database"}, "values": {"refractive_index_at_long_wavelengths": 2.46, "electronic_permittivity": 6.07, "refractive_index_at_589_nm": 2.76, "refractive_index_at_589_nm_by_polarisation": {"nearly perpendicular to the ab plane": 2.65, "at 7° from a": 2.79, "along b": 2.82}, "birefringence_at_long_wavelengths": 0.089, "birefringence_at_589_nm": 0.172, "abbe_number": null, "onset_of_direct_absorption_at_1_per_μm_eV": 2.53, "onset_above_band_gap_eV": 0.72, "onset_of_direct_absorption_at_10_per_μm_eV": 2.66, "direct_absorption_at_589_nm_per_μm": 0, "efficiency_of_an_ideal_solar_cell_0.5_μm_thick_by_direct_absorption_percent": 9.5}, "ground_state": {"method": "r²SCAN", "program": "dft", "energy_above_hull_meV_per_atom": 55, "magnetic_order": "none"}, "notes_on_the_results": {"notes": ["Every transition is moved up by 0.46 eV, which makes the least direct gap 2.28 eV, as in HSE06. The band gap in HSE06 is 1.81 eV, and without phonons nothing is absorbed between the two.", "The transition across r²SCAN's least direct gap, at a point near k = (0, 0.86, 0), is weak: its Kane energy 2|p|²/m is 0.24 eV, as a mean over polarisations. The first transition at that point whose mean Kane energy is 1 eV or more lies 0.74 eV higher.", "Some polarisation reaches 1 per μm at 2.34 eV, and at 2.61 eV all of them do, a spread of 0.27 eV. The first polarisation lies at 48° from c and the last along b, 90° apart.", "Up to 9 eV, the mean ε₂, smoothed by 0.1 eV, has peaks of 5.6 at 3.5 eV and 5.5 at 6.5 eV.", "The mean index rises by 0.5075 from 656 to 486 nm, for an Abbe number of 3.5, which doesn't count, since the crystal absorbs at or near those wavelengths.", "Sunlight (AM1.5G) offers 19.4 mA/cm² above the band gap of 1.81 eV, of which a film 500 nm thick on a mirror, with no reflection at its front, absorbs 6.9 by direct transitions. With only the radiative loss of a perfect absorber with that gap, a film's efficiency would be 9.5%. With so indirect a gap a real film also absorbs with a phonon's help, as silicon does, and could be far more efficient.", "Spin–orbit coupling, which is left out, narrows the least direct gap by 0.13 eV, and may move the onsets by as much."]}, "run_times": {"this_property": ["HSE06 single point with band energies (12 atoms, 100 k-points, bands at 9 k-points): 42 s on 16 vCPUs (Intel Xeon).", "r²SCAN single point with independent-particle optics (12 atoms, 100 k-points, 105 bands, k·p interpolation between the k-points): 81 s on 4 vCPUs (Intel Xeon).", "r²SCAN single point with independent-particle optics (12 atoms, 100 k-points, 1 k-point for the optics, 29 empty bands): 24 s on 4 vCPUs (Intel Xeon).", "Together these used 18 vCPU-minutes."]}}